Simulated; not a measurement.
{"formula": "In2Sn2S3", "space_group": "C2/c", "property": "surface energy and work function", "of": {"face": "(2 2 1)", "termination": "S, with S at 0.09 Å and In4Sn4S2 at 0.38 Å beneath it as cut"}, "method": {"name": "r²SCAN+rVV10 on a slab", "program": "dft", "known_error": "In our r²SCAN tests, work functions were 0.2 eV too low on average and up to 0.7 (37 faces of 16 crystals), and five elements' mean surface energies within 21% of measurement; compounds' are untested."}, "notes": ["The surface stress is rough: in our test on one face of a metal, it went from 0.8 to 1.9 N/m with the mesh and the thickness.", "The slab is bare and stoichiometric. A learned potential (PET-OMat) chose its cut and starting positions, from which r²SCAN+rVV10 relaxed it, with its middle held. A reconstruction may have been missed, and no other thickness was tried.", "The values leave out spin–orbit coupling."], "caution": "The crystal's structure or ground state is in some doubt; see the notes after the results.", "structure": {"cell": {"a": 12.351, "b": 8.176, "c": 7.119, "beta": 103.54}, "sites": [["In", "8f", 0.1056, 0.1302, 0.0661], ["Sn", "8f", 0.1298, 0.3629, 0.4774], ["S", "4e", 0, 0.5757, 0.25], ["S", "8f", 0.2611, 0.4162, 0.1793]], "relaxed_in": "r²SCAN+rVV10", "starting_structure": "a calculated one from the Open Quantum Materials Database", "slab": {"atoms": 56, "thickness_A": 11.6, "surface_cell": {"a": 7.41, "b": 16.42, "gamma": 96.1}}}, "values": {"surface_energy_J_per_m2": 0.41, "work_function_eV": 4.05, "tensile_surface_stress_averaged_over_directions_N_per_m": -0.1, "outer_atoms_move_out_from_slab_middle_A": {"S": -0.11}}, "ground_state": {"method": "r²SCAN+rVV10", "program": "dft", "energy_above_hull_meV_per_atom": 131, "magnetic_order": "none"}, "notes_on_the_results": {"notes": ["The slab has a gap of 0.16 eV, at whose middle the Fermi level is taken.", "The cut breaks 3.3 In–S (2.77 to 3.01 Å), 3.3 Sn–S (2.62 to 2.65 Å) and 0.8 In–In (3.33 Å) bonds per nm², besides 3.3 In–Sn (3.43 to 3.45 Å) and 1.7 In–S (3.34 Å) contacts, for the two new faces together.", "Another cut of this face gives 0.38 J/m².", "The remaining notes are on the crystal's structure and ground state.", "The crystal's relaxation moved far from the starting structure.", "The ground state's bands, in r²SCAN+rVV10, touch or overlap only slightly, and that functional can close a real gap."]}, "run_times": {"this_property": ["The learned potential PET-OMat, first guess at the structure, which DFT may not use (14 atoms): 8 s on 4 vCPUs (AMD EPYC).", "The learned potential PET-OMat, screening and relaxations of candidate slabs, 4 runs (at most 112 atoms): from 60 s (1 face) to 6.2 min (15 faces) on 16 vCPUs, summing to 10 min.", "r²SCAN+rVV10 relaxation in a fixed cell, 5 runs (cell with vacuum): from 77 s (56 atoms, 15 k-points, 6 steps) to 3.4 min (42 atoms, 20 k-points, 14 steps) on 16 vCPUs, summing to 12 min.", "r²SCAN+rVV10 single point, 8 runs: from 54 s (14 atoms, 736 k-points) to 3.2 min (56 atoms, 32 k-points, cell with vacuum) on 16 vCPUs (Intel Xeon), summing to 15 min.", "r²SCAN+rVV10 single point with band energies, 3 runs (cell with vacuum): from 80 s to 3.0 min (both of those: 56 atoms, 32 k-points, bands at 17 k-points) on 16 vCPUs, summing to 6.0 min.", "Together these used 12 vCPU-hours.", "These runs were for 5 cuts of its faces together."]}}